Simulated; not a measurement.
{"title": "Selective deposition: Mo(CO)₆ [hexacarbonylmolybdenum] on a layer of the inhibitor Si(nPr)Cl₃ [trichloro(propyl)silane] on bare TiN(100)", "layer": {"each_molecule_binds_by": "Si(nPr)Cl₃ → SiC₃H₇Cl₂* + Cl*", "molecules_in_the_full_cell": 3, "molecules_per_nm2": 1.7, "note": "The layer is taken as given here, whether or not it would form and last at a process's temperature."}, "notation": "A star marks what is bound to the surface, and an inhibitor's group is written as its formula in square brackets.", "series": [{"series": "Selective deposition: Mo(CO)₆ [hexacarbonylmolybdenum] on a layer of Si(nPr)Cl₃ [trichloro(propyl)silane] on each surface", "what_changes": "the surface"}, {"series": "Selective deposition: each precursor on a layer of Si(nPr)Cl₃ [trichloro(propyl)silane] on bare TiN(100)", "what_changes": "the precursor"}, {"series": "Selective deposition: Mo(CO)₆ [hexacarbonylmolybdenum] on a layer of each inhibitor on bare TiN(100)", "what_changes": "the inhibitor"}], "method": {"slab": "The slab was cut from the bulk crystal, with 4 atomic layers. The lowest 2 are held at the bulk's places. Its pattern was then repeated in a wider cell. Learned potentials proposed the layer's packing. For this record DFT relaxed all but the 80 held atoms of the slab's 202 (Ti₈₀Si₃C₉H₂₁N₈₀Cl₉), in a periodic cell of 13.36 by 13.36 Å at 90° (1.78 nm²) that is 27.5 Å high. Those atoms and that height are the full layer's.", "dft": "Plane-wave PAW DFT, with a cutoff of 540 eV (around which the plane waves fade out), a 2×2 mesh of k-points shifted from Γ by 0.5 and 0.5 of a step, Gaussian smearing of 0.2 eV and a dipole correction. Each gas is one molecule in a box, at the same cutoff. Structures were converged on r²SCAN+rVV10's own forces, to 0.05 eV/Å, or at worst 0.1, unless a doubt says otherwise, by our optimiser, in which a learned potential only chooses the next point. Each energy is then a single point with a search for lower electronic states, magnetic ones included. The values in optB88-vdW and rev-vdW-DF2 are such single points on r²SCAN+rVV10's structures, and not those methods' own minima or saddles.", "search": "The structures were proposed by the potential PET-MAD (PET-MAD-S 1.6, learned from r²SCAN without spin), with D3(BJ) added. For binding, the whole precursor was dropped on the layer from up to 26 starts, and the lowest were briefly annealed with the layer. A reaction's own start counts as bound too, unless the potential's way in to it has a hump that would hinder it. A lower start behind such a hump is noted, or listed as a reaction if it binds by over 1.8 eV. Each search's energies count from the lowest, in DFT, of a few forms of the layer alone, among them any lower one that it had itself made. These reactions were searched, unless a note says otherwise: the sort that is fastest on the clean face and up to two others, at the roomiest places that the layer leaves, and the likeliest of a few sorts of attack on the inhibitor. For each, the precursor was lowered into the layer from up to 26 starts, held with its bonds half made, and annealed. The lowest structures were climbed to saddles, or scanned along those bonds. Where the top was low, the precursor was also drawn back out by stages, to look for a higher point on its way in. DFT then converged the best path's top and its products, but didn't follow the path between them. A saddle has a negative curvature in DFT along the reacting bonds, and may have soft unstable motions besides. Where none was reached, the top is a structure that springs held, without the springs' energy, which can lie above or below the true saddle. Where the way in has a top too, the values are for the one whose free energy at 500 K is estimated to be higher, and each rate takes whichever is higher by its own method and temperature. A second learned potential also annealed some of the best structures, and its structure is used where DFT found that clearly lower. A lower pose or path, or another reaction altogether, may exist.", "states": "All of these are r²SCAN+rVV10's, unless a key names another method. An atom's number is its place in the cell, and a bonded neighbour is any atom within about 1.3 times the sum of the covalent radii, which at a saddle can be a mere contact. Energies count from the surface before the step, with any arriving gas far away. Atoms' moments are Hirshfeld's. The dipole is the whole cell's, and is positive where its positive end is on top. The room above a site is the mean distance to the inhibitors' nearest heavy atom from points 1.5, 3 and 4.5 Å above it, each counted up to 6 Å. Positions are those of the precursor and the atoms that hold it, with the vacuum along +z.", "rates": "Rates are by transition-state theory, from each named method's energies on r²SCAN+rVV10's structures, with a value for each temperature. The spread is the range of the methods' logarithms. rev-vdW-DF2 and optB88-vdW are close kin, so their agreement shows little. Gases are ideal, with their translation, rigid rotation, symmetry number and spin. Estimated vibrations come from a rule of ours, which turns a gas's rigid motions into soft vibrations and is fitted to calculated ones, so their prefactors are only typical ones. On 919 calculated states, most of them outside that fit, it misses the free energy's thermal part by 12% on average (about 13-fold in a rate at 280 °C), and by far more with bulky ligands, so it's shifted to match a like calculated state where there is one. For a bulky precursor that is bonded or reacting on an insulator's layer, that shift instead comes from fits of ours to how tightly its structure is held, made on about 4,000 calculated states. With each face left out in turn, they miss those states' thermal part by 5% on average (about threefold in a rate at 250 °C). They're less sure in the most crowded states, and at a top that is no saddle. On a conductor's layer the same fits are used, and are less sure, since they were made on insulators. They're corrected there by half of their mean miss on the clean face, for that precursor or else for others. Every site is taken to cover 0.2 nm², to match the calculated one, to ignore its neighbours and to trap each molecule that strikes it while it's empty. Desorption follows from that by detailed balance. “At once” marks a constant over kT/h, about 10¹³ s⁻¹, where this theory fails and no spread is given. A reaction's rate is how fast an unreacted site is converted for good, if that were its only reaction. A product can fall back until its by-product leaves, or until a further step uses it up, which is assumed to take a second. Only the time that a site spends unreacted is counted, so a rate can exceed that step's. The rate includes the wait for a molecule, so it can't exceed the collisions, and methods that all reach that limit may still differ on the barrier. Tunnelling, other conformers and a weakly bound molecule's free gliding are left out, so the spread isn't the whole error. These are single steps on an ideal face, and not rates of growth."}, "known_errors": ["This method's transition states missed our check against measurements: r²SCAN+rVV10 put 18 of 19, mostly of small molecules on silicon and metals, lower against the gas than experiments do, and was off by 0.38 eV on average (76% of their mean size, or 3.7 decades in a rate at 250 °C), and rev-vdW-DF2 by 0.30 eV (59%). A second check judged r²SCAN+rVV10's mean errors by pass marks that we fixed beforehand. Its measurements are mostly of small molecules, and its desorptions mostly of weakly bound ones, near 200 K. The 55 free-energy barriers to desorption from metals were 22% off, mostly too high, which passes, but is no better than guessing one value for all (rev-vdW-DF2 was 30% off, mostly too low, and misses). Without Au and Ag r²SCAN+rVV10's error is 32%, which would miss. The 31 on bare oxides and graphite were 18% off, which passes (rev-vdW-DF2 was 29% off, and misses). The 20 prefactors of desorption were 1.5 decades off, mostly too high, which only just passes, but is no better than guessing one value for all. The 16 free-energy barriers to a first reaction on metals were 26% off, mostly too low, which misses (rev-vdW-DF2 was 26% off, mostly too low, and misses). The 14 free-energy barriers to a layer's decomposition on metals were 51% off, mostly too high, which misses, and is no better than guessing one value for all (rev-vdW-DF2 was 50% off, and misses). The worst was four times too high, in a perfect layer that left its fragments no free site, and 3 more layers gave no value. The 10 chances that a precursor reacts at a collision were 4.2 decades off, too high in 8, which misses, and is no better than guessing one value for all (rev-vdW-DF2 was 4.0 decades off, too high in 8, and misses). About half of those references are our estimates from the dose that saturates a face, whereas the calculation is for its best site. The 12 chances that H₂ or CH₄ reacts at a collision with a metal were 1.6 decades off, too high in 12, which passes (rev-vdW-DF2 was 1.0 decades off, too high in 10, and passes). The 43 full layers' densities were 27% off, which misses. On metals the outcome was right for 42 of 43 molecules that react on heating, and 18 of 27 that leave whole, which misses. Another 5 of its slowest cases hadn't ended. No rate was checked for a precursor of Mo, Ru or Hf, on a native oxide, or for any precursor on a layer.", "The layer is one packing in a small periodic cell, on an ideal slab, and a missing molecule repeats in every cell. A real layer has a range of gaps, and boundaries and dirt, and can spread aside to make room. A co-reactant can also change it, as by hydrolysing a silane's remaining ligands. So these numbers don't say whether a real film grows. No barrier in a layer has been checked against a measurement.", "Forty cases on layers were searched again, from another seed and with twice the effort. In r²SCAN+rVV10, 76 bound states moved by 0.06 eV on average (5% of the binding), and three were lower by 0.2 to 0.9 eV. 126 reactions' tops moved by 0.15 eV (13% of their mean distance from the gas's level): 12 were lower by 0.2 to 1.3 eV, and 14 higher by 0.2 to 1.0. So the fastest rate at 250 °C moved over a hundredfold on 17 of 75 faces. Both searches share their potentials and their rules for sites, and can miss the same path.", "Outside the rates, energies are electronic ones, extrapolated to no smearing, with no zero-point, thermal or entropy terms and no spin–orbit coupling. They hold for this slab and coverage, and the slab's size wasn't varied for this case.", "These are calculated steps on ideal slabs, and no forecast of whether or where a film grows, even where the methods agree. A rule that we built on such steps called 22 of 50 published cases of selective deposition rightly (44%), where always saying “no selectivity” gets 25."], "on_the_full_layer": {"the_layer_alone": {"room_above_the_roomiest_site_Å": 3.1, "work_function_eV": 4.23, "dipole_e_Å": -1.71}, "binding": {"value": {"quantity": "adsorption energy of the whole precursor, which is negative where it binds", "eV": {"r²SCAN+rVV10": -1.11, "optB88-vdW": -1.14, "rev-vdW-DF2": -0.83}, "agreement": "The slab's 3 methods with dispersion agree on the sign, and span 0.31 eV, or 28% of r²SCAN+rVV10's value."}, "held_by": "bonding of its O to the face's Ti", "shortest_distances_Å": {"its O to the face's Ti": 2.34}, "height_of_its_Mo_above_the_undisturbed_layer's_highest_heavy_atom_Å": 0.1, "bader_charge_of_the_bound_molecule_e": -0.09}, "reactions": [{"sort": "scission of its Mo–CO bond", "equation": "Mo(CO)₆ → Mo(CO)₅* + CO*", "outcome": "Its products didn't keep their bonds as DFT relaxed them."}], "not_searched": ["No attack on the inhibitor was searched, since none of the usual sorts suits it and this precursor.", "The clean face's reaction Mo(CO)₆ → MoC₆O₆*, with new covalent bonds wasn't searched here."], "rates": {"celsius": [150, 250, 350], "gas_pressure_Pa": 10, "log10_collisions_with_a_site_per_second": [4.2, 4.2, 4.1], "the_whole_molecule": {"vibrations": "estimated", "entropy_of_adsorption_J_per_mol_K_at_250_C_and_1_bar": -186, "desorption": {"log10_prefactor_per_second_at_250_C": 17.6, "arrhenius_activation_energy_eV_at_250_C": {"r²SCAN+rVV10": 1.03, "rev-vdW-DF2": 0.75, "optB88-vdW": 1.06}, "log10_rate_constant_per_second": {"r²SCAN+rVV10": [5.4, 7.7, 9.3], "rev-vdW-DF2": [8.7, 10.4, 11.6], "optB88-vdW": [5.0, 7.4, 9.0], "spread": [3.7, 3.0, 2.6]}}, "log10_share_of_sites_taken_if_it_did_not_react": {"r²SCAN+rVV10": [-1.2, -3.6, -5.2], "rev-vdW-DF2": [-4.5, -6.3, -7.4], "optB88-vdW": [-0.8, -3.3, -4.9], "spread": [3.7, 3.0, 2.5]}}}, "notes_on_the_results": {"doubts": ["No reaction with lasting products was found, which doesn't show that there is none."]}}, "on_the_layer_with_one_molecule_missing": {"doubts": ["Some of these results are doubtful; see the notes after them."], "the_layer_alone": {"room_above_the_roomiest_site_Å": 4.8, "work_function_eV": 4.09, "dipole_e_Å": -1.56}, "binding": {"doubts": ["Some of these results are doubtful; see the notes after them."], "value": {"quantity": "adsorption energy of the whole precursor, which is negative where it binds", "eV": {"r²SCAN+rVV10": -1.31, "optB88-vdW": -1.34, "rev-vdW-DF2": -1.0}, "agreement": "The slab's 3 methods with dispersion agree on the sign, and span 0.34 eV, or 26% of r²SCAN+rVV10's value."}, "held_by": "bonding of its O to the face's Ti", "shortest_distances_Å": {"its O to the face's Ti": 2.38}, "height_of_its_Mo_above_the_undisturbed_layer's_highest_heavy_atom_Å": -1.5, "bader_charge_of_the_bound_molecule_e": -0.13, "notes": ["optB88-vdW's values are less sure, since the program warned of the bound precursor and the layer alone (density in vacuum).", "rev-vdW-DF2's values are less sure, since the program warned of the bound precursor and the layer alone (density in vacuum)."], "notes_on_the_results": {"doubts": ["The program warned of the electronic state or energy of the bound precursor (density in vacuum)."]}}, "reactions": [{"sort": "scission of its Mo–CO bond", "equation": "Mo(CO)₆ → Mo(CO)₅* + CO*"}], "not_searched": ["No attack on the inhibitor was searched, since none of the usual sorts suits it and this precursor.", "The clean face's reaction Mo(CO)₆ → MoC₆O₆*, with new covalent bonds wasn't searched here."], "rates": {"celsius": [150, 250, 350], "gas_pressure_Pa": 10, "log10_collisions_with_a_site_per_second": [4.2, 4.2, 4.1], "the_whole_molecule": {"vibrations": "estimated", "entropy_of_adsorption_J_per_mol_K_at_250_C_and_1_bar": -184, "desorption": {"log10_prefactor_per_second_at_250_C": 17.6, "arrhenius_activation_energy_eV_at_250_C": {"r²SCAN+rVV10": 1.22, "rev-vdW-DF2": 0.92, "optB88-vdW": 1.26}, "log10_rate_constant_per_second": {"r²SCAN+rVV10": [3.0, 5.8, 7.7], "rev-vdW-DF2": [6.6, 8.7, 10.1], "optB88-vdW": [2.5, 5.4, 7.4], "spread": [4.1, 3.3, 2.7]}}, "log10_share_of_sites_taken_if_it_did_not_react": {"r²SCAN+rVV10": [0.0, -1.6, -3.5], "rev-vdW-DF2": [-2.4, -4.5, -6.0], "optB88-vdW": [0.0, -1.3, -3.2], "spread": [2.4, 3.2, 2.8]}}, "reactions": [{"equation": "Mo(CO)₆ → Mo(CO)₅* + CO*"}]}, "notes_on_the_results": {"doubts": ["The program warned of the electronic state or energy of the layer alone (density in vacuum)."]}}, "run_times": ["annealing of the layer with the learned potential PET-MAD and D3(BJ), 2 runs (188 to 202 atoms): 522 to 1,047 s each on 16 vCPUs (AMD EPYC).", "search for the precursor's poses on the layer with the learned potential PET-MAD and D3(BJ), 2 runs (201 to 215 atoms): 675 to 934 s each on 16 vCPUs (AMD EPYC, Intel Xeon).", "search for the precursor's reaction in the layer with the learned potential PET-MAD and D3(BJ), 2 runs (201 to 215 atoms): 2,656 to 3,808 s each on 16 vCPUs (AMD EPYC, Intel Xeon).", "r²SCAN+rVV10 relaxation of a molecule in the DFT code, with the learned potential PET-MAD choosing the steps (13 atoms): 85 s on 8 vCPUs (AMD EPYC).", "r²SCAN+rVV10 single point of a molecule in the DFT code, with a search for lower electronic states (13 atoms): 46 s on 8 vCPUs (AMD EPYC).", "r²SCAN+rVV10 relaxation, with the learned potential PET-MAD choosing the steps, 12 runs (188 to 215 atoms): 116 to 1,614 s each on 16 vCPUs (AMD EPYC, Intel Xeon).", "anneals by molecular dynamics, and relaxations with a learned potential, and not DFT, 4 runs (201 to 215 atoms): 75 to 186 s each on one shared H100.", "r²SCAN+rVV10 single point, with a search for lower electronic states, 6 runs (188 to 215 atoms): 1,432 to 4,039 s each on 16 vCPUs (AMD EPYC, Intel Xeon).", "rev-vdW-DF2 single point, with a search for lower electronic states, 4 runs (188 to 215 atoms): 337 to 1,326 s each on 16 vCPUs (AMD EPYC, Intel Xeon).", "optB88-vdW single point, with a search for lower electronic states, 4 runs (188 to 215 atoms): 1,088 to 2,991 s each on 16 vCPUs (Intel Xeon).", "rev-vdW-DF2 single point of a molecule in the DFT code, with a search for lower electronic states (13 atoms): 25 s on 8 vCPUs (AMD EPYC).", "optB88-vdW single point of a molecule in the DFT code, with a search for lower electronic states (13 atoms): 25 s on 8 vCPUs (AMD EPYC).", "r²SCAN+rVV10 search for a saddle in the DFT code, with the learned potential PET-MAD choosing the steps, 2 runs (201 atoms): 655 to 1,015 s each on 16 vCPUs (AMD EPYC, Intel Xeon).", "rev-vdW-DF2 single point, with a search for lower electronic states, 2 runs (201 atoms): 255 to 977 s each on 32 vCPUs (AMD EPYC, Intel Xeon).", "optB88-vdW single point, with a search for lower electronic states, 2 runs (201 atoms): 276 to 466 s each on 32 vCPUs (AMD EPYC, Intel Xeon)."]}